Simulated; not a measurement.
{"formula": "InHf3F15", "space_group": "R-3c", "property": "dielectric response", "method": {"name": "r²SCAN perturbation theory, at 0 K", "program": "dft", "known_error": "In our tests against measurements, in r²SCAN, electronic permittivities under 5, in transition metals' compounds, were typically 10% off (4 crystals), and static ones under 20 were 4% off (85, mostly measured at room temperature)."}, "notes": ["The indices and the reflectance, at normal incidence, hold well below the gap and above the vibrations, and the polarisability is by Clausius and Mossotti's relation. A single permittivity is a mean over directions, and the single index and the reflectance follow from the mean electronic permittivity. The principal indices are listed lowest first, and the birefringence is their spread.", "Tensors have x along a and y in the plane of a and b, and a Born tensor is that of the atom at its site's listed position, with a row for each direction of the field. An element's sites are numbered in the structure's order.", "The listed frequencies are harmonic, at Γ and transverse, with each degenerate set given once. Stability away from Γ wasn't calculated.", "The values leave out spin–orbit coupling.", "The remaining notes are on the crystal's structure and ground state.", "The gap of a halide in r²SCAN is typically 25 to 35% too narrow, by our tests."], "structure": {"cell": {"a": 12.065, "c": 11.078}, "sites": [["In", "6a", 0, 0, 0.25], ["Hf", "18e", 0.4302, 0, 0.25], ["F", "18e", 0.7125, 0, 0.25], ["F", "36f", 0.0505, 0.4746, 0.6239], ["F", "36f", 0.0764, 0.1594, 0.1382]], "relaxed_in": "r²SCAN", "starting_structure": "a guess, made by putting other elements into another crystal's structure, and relaxing or resizing it with learned potentials"}, "values": {"static_permittivity": 8.71, "electronic_permittivity": 2.55, "ionic_permittivity": 6.16, "refractive_index": 1.6, "principal_refractive_indices": [1.596, 1.597, 1.597], "birefringence": 0.001, "reflectance_below_the_gap": 0.053, "electronic_polarisability_Å3_per_formula_unit": 18.9, "static_permittivity_tensor": [[8.93, 0, 0], [0, 8.93, 0], [0, 0, 8.26]], "electronic_permittivity_tensor": [[2.55, 0, 0], [0, 2.55, 0], [0, 0, 2.55]], "born_charges_e": [{"site": "In", "mean": 3.45, "tensor": [[3.53, 0, 0], [0, 3.53, 0], [0, 0, 3.28]]}, {"site": "Hf", "mean": 5.17, "tensor": [[5.24, 0, 0], [0, 5.07, -0.19], [0, -0.15, 5.2]]}, {"site": "F1", "mean": -1.31, "tensor": [[-0.7, 0, 0], [0, -1.11, -0.82], [0, -0.81, -2.13]]}, {"site": "F2", "mean": -1.31, "tensor": [[-1.43, 0.78, 0.56], [0.76, -1.38, -0.51], [0.55, -0.52, -1.13]]}, {"site": "F3", "mean": -1.19, "tensor": [[-0.85, -0.31, 0.12], [-0.32, -1.77, 0.54], [0.13, 0.54, -0.95]]}], "infrared_active_frequencies_cm-1": [69, 72, 121, 132, 148, 180, 188, 203, 211, 214, 226, 239, 246, 261, 263, 278, 316, 317, 328, 374, 428, 449, 461, 466, 469, 495, 503, 611], "permittivity_that_each_adds": [0.0, 0.01, 0.07, 0.15, 0.39, 0.16, 0.0, 0.18, 0.0, 2.49, 0.21, 1.16, 0.0, 0.09, 0.02, 0.06, 0.04, 0.01, 0.0, 0.01, 0.04, 0.0, 0.2, 0.03, 0.29, 0.42, 0.14, 0.0], "other_optical_frequencies_cm-1": [57, 61, 75, 93, 104, 106, 116, 118, 143, 168, 184, 198, 200, 205, 209, 211, 214, 221, 235, 243, 249, 253, 269, 282, 294, 306, 321, 330, 337, 349, 358, 369, 386, 394, 395, 439, 444, 450, 452, 481, 493, 505, 534, 591, 635, 644], "highest_polar_longitudinal_frequency_cm-1": 615}, "ground_state": {"method": "r²SCAN", "program": "dft", "energy_above_hull_meV_per_atom": 0, "magnetic_order": "none"}, "notes_on_the_results": {"notes": ["Of the 6.16 that the ions add to the mean permittivity, 2.49 comes from the vibration at 214 cm⁻¹ (kinetic energy 69% F and 31% Hf) and 1.16 from that at 239 cm⁻¹ (72% F, 16% In and 12% Hf). The lowest vibration that adds 0.1 or more is at 132 cm⁻¹ (71% F and 28% Hf), and adds 0.15. The polar vibrations' mean frequency, weighted by what each adds and taken over inverse squares, is 223 cm⁻¹.", "The lowest optical vibration's kinetic energy is 42% Hf, 31% In and 27% F, and the highest one's 99% F.", "The structure's symmetry forbids piezoelectricity."]}, "run_times": {"this_property": ["r²SCAN DFPT Γ-point phonons, permittivity and Born charges with their ground state (38 atoms, 3×3×3 k-mesh, further k-points of its own for the field's response): 3.4 min on 16 vCPUs (Intel Xeon)."]}}